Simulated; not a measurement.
{"formula": "WSe2", "space_group": "P6_3/mmc", "property": "the optical frequencies, with the atoms that move in each", "method": {"name": "lattice dynamics at Γ, starting from the crystal as relaxed in r²SCAN+rVV10", "program": "our DFT code", "run_in": "r²SCAN+rVV10", "as_run": ["Our DFT code calculated the vibrations at Γ from displacements in r²SCAN+rVV10, for the relaxed crystal."], "in_general": "The harmonic frequencies at the zone centre of the primitive cell are calculated in the ground state's own method and magnetic order, for a metal or an insulator. They leave out the longitudinal shift, anharmonicity and the rest of the zone, so they can't show that a crystal is stable. Against 15 or more crystals' measurements, r²SCAN's and HSE06's highest frequency was typically 2 or 3% off, more if soft. Our DFT code gives the force constants, or VASP the forces on displaced atoms, from which our own scripts take them. The scripts impose the crystal's symmetry and the acoustic sum rule, and find the modes."}, "notes": ["Our DFT code calculated the vibrations at Γ from displacements in r²SCAN+rVV10, for the relaxed crystal."], "values": {"lowest_optical_vibration_at_Γ_in_cm⁻¹": 22, "highest_vibration_at_Γ_without_the_longitudinal_shift_in_cm⁻¹": 310}, "structure": {"cell": {"a": 3.3, "c": 13.149}, "sites": [["W", "2c", "1/3", "2/3", 0.25], ["Se", "4f", "1/3", "2/3", 0.6233]], "relaxed_in": "r²SCAN+rVV10", "starting_structure": "a measured one from the Crystallography Open Database"}, "notes_on_the_results": {"notes": ["Optical vibrations at Γ in cm⁻¹, each with the element that has the largest share of its kinetic energy: 22 (×2, 54% W), 37 (55% W), 174 (×2, 100% Se), 176 (×2, 100% Se), 248 (×2, 54% Se), 248 (×2, 54% Se), 251 (100% Se), 255 (100% Se), 308 (54% Se), 310 (55% Se). In a polar crystal these are the transverse frequencies.", "Each element's frequency in cm⁻¹, if one of its atoms moved in every primitive cell, all in step, with the other atoms held, as a root mean square over sites and directions: W 183 and Se 202. That leaves out the forces between an atom and its own copies, the nearest 3.3 Å away, so an atom that moved alone could be far faster. The root mean square of all the frequencies at Γ, with the three acoustic ones as zero, is 196 cm⁻¹."]}, "run_times": {"this_calculation": ["Our DFT code, r²SCAN+rVV10 finite-difference Γ-point phonons with their ground state (6 atoms, 128 k-points): 27 s on 16 vCPUs (Intel Xeon)."]}}